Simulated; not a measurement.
{"formula": "C10H11BrO", "space_group": "P2_1", "property": "effective masses", "method": {"name": "r²SCAN+rVV10 without spin–orbit coupling or phonons, as the bare bands' conductivity masses, averaged over each edge's carriers at 300 K", "program": "The DFT code and BoltzTraP2 26.3.1"}, "notes": ["A carrier's mass is the harmonic mean over directions.", "The distance to the next band is the least at one k-point, among the states within 0.1 eV of the edge.", "Coordinates of k are in the reciprocal axes of the conventional cell.", "The remaining notes are on the crystal's structure and ground state.", "In a crystal of molecules, the gap in r²SCAN+rVV10 was typically 35 to 45% narrower than by G₀W₀ in our tests."], "structure": {"cell": {"a": 7.619, "b": 5.077, "c": 11.485, "beta": 102.4}, "sites": [["C", "2a", 0.0269, 0, 0.124], ["C", "2a", 0.0922, 0.3072, 0.2868], ["C", "2a", 0.0857, 0.8939, 0.7385], ["C", "2a", 0.1417, 0.1045, 0.6606], ["C", "2a", 0.1486, 0.1109, 0.2191], ["C", "2a", 0.1497, 0.588, 0.9023], ["C", "2a", 0.2087, 0.7852, 0.8349], ["C", "2a", 0.3426, 0.1008, 0.6659], ["C", "2a", 0.4031, 0.8689, 0.8655], ["C", "2a", 0.4468, 0.1038, 0.7937], ["H", "2a", 0.0681, 0.8453, 0.0707], ["H", "2a", -0.0078, 0.7587, 0.4892], ["H", "2a", 0.1154, 0.2991, 0.6958], ["H", "2a", 0.1861, 0.3921, 0.3618], ["H", "2a", 0.2441, 0.5018, 0.9772], ["H", "2a", 0.2867, 0.0436, 0.2424], ["H", "2a", 0.3799, 0.263, 0.6144], ["H", "2a", 0.4079, 0.2869, 0.8322], ["H", "2a", 0.4088, 0.6141, 0.2026], ["H", "2a", 0.441, 0.9137, 0.9609], ["H", "2a", 0.4871, 0.7017, 0.8513], ["O", "2a", 0.0393, 0.0819, 0.5429], ["Br", "2a", 0.407, 0.7871, 0.5803]], "relaxed_in": "r²SCAN+rVV10", "starting_structure": "a measured one from the Crystallography Open Database"}, "values": {"electron_mass_mₑ": 3.9, "electron_masses_by_direction_mₑ": {"along b": 1.6, "at 2° from a": 9.9, "at 2° from the normal to the ab plane": 37}, "electron_density_of_states_mass_mₑ": 6.7, "effective_density_of_conduction_states_at_300_K_per_cm3": 4.3e+20, "conduction_bottom_at": "near k = (0.2, 0, −0.37)", "distance_to_the_next_conduction_band_eV": 0.0, "hole_mass_mₑ": 4.7, "hole_masses_by_direction_mₑ": {"along b": 2.4, "at 3° from a": 5.8, "at 3° from the normal to the ab plane": 20}, "hole_density_of_states_mass_mₑ": 6.7, "effective_density_of_valence_states_at_300_K_per_cm3": 4.3e+20, "valence_top_at": "near k = (0, 0.44, 0.5)", "distance_to_the_next_valence_band_eV": 0.0}, "ground_state": {"method": "r²SCAN+rVV10", "program": "dft", "energy_above_hull_meV_per_atom": 142, "magnetic_order": "none"}, "notes_on_the_results": {"on_the_method": {"known_error": "We have no test on crystals of molecules or on bands as narrow as its electrons' and holes', whose masses depend strongly on the functional, and whose real carriers often hop as small polarons."}}, "run_times": {"this_property": ["r²SCAN+rVV10 single point with band energies, 6 runs (46 atoms, 24 k-points): from 7 s (bands at 2 k-points) to 63 s (bands at 320 k-points) on 16 vCPUs (AMD EPYC), summing to 3.4 min.", "BoltzTraP2, band interpolation and Boltzmann transport (46 atoms, 10 bands, 535 irreducible k-points): 4 s on 4 vCPUs (Intel Xeon).", "Together these used 55 vCPU-minutes."]}}